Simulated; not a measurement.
{"formula": "Li2SnVBr6", "space_group": "R3", "property": "orbital make-up of the electronic states", "method": {"name": "r²SCAN+U+rVV10 (U = 1 eV on V), with Löwdin's projections of the states", "program": "our DFT code", "known_error": "In our tests on eleven compounds of Cr to Ni, VASP's U, which acts on other orbitals than our DFT code's, gave the d states 1 to 9 points more of the valence edge, in one made the lowest empty state another band's, and moved the d states' centre up by up to 0.4 eV and the anion's p down by up to 0.6 in the five where those were compared, while another choice of orbitals often changes a share by 10 to 60% of itself."}, "notes": ["Our DFT code projects the states on free atoms' orbitals, made orthogonal by Löwdin's method, and our own script averages over energy, so counts and shares are approximate.", "A shell's centre is the mean energy of the middle 80% of its filled states, over all its element's atoms, and its marks are the means around their 10% and 90% points. Its count includes its share of the bonds, so a formally empty shell has one too.", "Energies are from the valence-band top, and states are counted down to −17 eV. A shell may have gaps between its marks, so its centre is a mean and needn't be a level. Weight in a distant band can pull a mark far out, and the centre too.", "The U lowers the filled states of the shell that it acts on and raises the empty ones, so these figures depend on its size.", "The shares of the highest filled and the lowest empty state are means over any states that are degenerate with them. Those within 0.3 eV can differ, since a flatter band nearby can outweigh that state.", "The rest of the states lies in shells that aren't named, such as most elements' outer s, or in no orbital, as between the atoms. Most metals' empty p shells aren't projected on, so their neighbours' counts and shares take in part of that weight.", "These states are calculated without spin–orbit coupling, which would split Br 4p and Sn 5p.", "The remaining notes are on the crystal's structure and ground state.", "In our tests on five chlorides and bromides, the gap in r²SCAN with a U was up to 1.5 eV too narrow.", "r²SCAN+U+rVV10 can choose the wrong magnetic order, or give one to a crystal that really has none."], "structure": {"cell": {"a": 6.876, "c": 18.978}, "sites": [["Li", "3a", 0, 0, 0], ["Li", "3a", 0, 0, 0.4902], ["Sn", "3a", 0, 0, 0.1879], ["V", "3a", 0, 0, 0.6797], ["Br", "9b", 0.0008, 0.3328, 0.7523], ["Br", "9b", 0.0145, 0.6305, 0.2596]], "relaxed_in": "r²SCAN+U+rVV10 (U = 1 eV on V)", "starting_structure": "a calculated one from the Alexandria database"}, "values": {"filled_shells": {"Sn 5s": {"electrons_per_atom": 2.0, "centre_eV": -5.35, "lower_mark_eV": -7.4, "upper_mark_eV": -0.6}, "Sn 5p": {"electrons_per_atom": 1.4, "centre_eV": null, "lower_mark_eV": null, "upper_mark_eV": -2.4}, "V 3d": {"electrons_per_atom": 3.6, "centre_eV": -0.81, "lower_mark_eV": -3.5, "upper_mark_eV": 0.0}, "Br 4p": {"electrons_per_atom": 5.5, "centre_eV": -2.83, "lower_mark_eV": -4.3, "upper_mark_eV": -1.6}}, "shares_within_0.3_eV_of_the_valence_band_top_percent": {"V 3d": 76, "Br 4p": 19, "Sn 5s": 3, "Sn 5p": 1, "the rest": 1}, "shares_within_0.3_eV_of_the_conduction_band_bottom_percent": {"V 3d": 51, "Sn 5p": 30, "Br 4p": 10, "the rest": 8}, "shares_of_the_highest_filled_state_percent": {"V 3d": 69, "Br 4p": 25, "Sn 5s": 5, "Sn 5p": 1, "the rest": 1}, "shares_of_the_lowest_empty_state_percent": {"V 3d": 52, "Sn 5p": 32, "Br 4p": 7, "the rest": 9}}, "ground_state": {"method": "r²SCAN+U+rVV10", "program": "our DFT code", "energy_above_hull_meV_per_atom": 50, "magnetic_order": "antiferromagnetic"}, "notes_on_the_results": {"notes": ["Part of Sn 5p lies far down, among the s bands, which pull its lower mark down to −14.6 eV, and can pull its centre too, which comes out at −4.81 eV, so neither is given as a value."]}, "run_times": {"this_property": ["Our DFT code, r²SCAN+U+rVV10 single point with density of states (20 atoms, 5×5×5 k-mesh, 10×10×10 k-mesh for the density of states, spin-polarised): 3.8 min on 16 vCPUs (Intel Xeon)."]}}